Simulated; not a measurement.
{"formula": "Nb3Al", "space_group": "Pm-3n", "property": "sound speeds, the Debye temperature, and rough estimates of the thermal conductivity", "method": {"name": "Christoffel's equation for sound, starting from the crystal as relaxed in optB88-vdW", "program": "VASP 6.6.1", "in_general": "The elastic constants, from strained cells in the ground state's own method, give the speeds and the Debye temperature. Cahill's model gives the conductivity of a glass, and Slack's formula a rough one for the crystal, with no scattering calculated and the anharmonicity guessed from Poisson's ratio. In our test on 51 measured crystals, with r²SCAN's elastic constants, Slack's was typically off by a factor of 2.6, either way. The ground state's own program gives the stresses. Our own scripts fit the elastic constants to them, and apply the published formulas."}, "values": {"longitudinal_sound_speed_of_a_polycrystal_in_km/s": null, "shear_sound_speed_of_a_polycrystal_in_km/s": null, "Debye_mean_of_the_sound_speeds_in_km/s": null, "highest_sound_speed_in_any_direction_in_km/s": null, "lowest_sound_speed_in_any_direction_in_km/s": null, "acoustic_impedance_of_a_polycrystal_in_MRayl": null, "Debye_temperature_from_the_elastic_constants_in_K": null, "least_lattice_thermal_conductivity_at_300_K_by_Cahill's_model_in_W/(m_K)": null, "lattice_thermal_conductivity_at_300_K_by_Slack's_formula_in_W/(m_K)": null}, "structure": {"cell": {"a": 5.189}, "sites": [["Nb", "6c", 0.25, 0, 0.5], ["Al", "2a", 0, 0, 0]], "relaxed_in": "optB88-vdW", "starting_structure": "a calculated one from the Materials Project"}, "notes_on_the_results": {"notes": ["Sound, from the elastic constants by VASP's optB88-vdW: not settled. Two cells with opposite strains lie on average 2.58 meV per atom lower than they would if their stress were linear in the strain, so the stresses give no reliable elastic constants. That happens where a strain of that size tips the atoms towards another arrangement."]}, "run_times": {"this_calculation": ["The learned potential PET-OMat, finite-difference Hessian to precondition DFT's relaxation, 3 runs (8 atoms): 1 to 11 s each on 4 vCPUs (AMD EPYC), summing to 23 s.", "VASP, optB88-vdW relaxation in a fixed cell for the elastic constants, 3 runs (8 atoms, 13×13×13 k-mesh): from 92 s (1 step) to 33 min (7 steps) on 16 vCPUs, summing to 56 min.", "VASP, optB88-vdW single point for the elastic constants (8 atoms, 13×13×13 k-mesh): 88 s on 16 vCPUs (Intel Xeon).", "Together these used 15 vCPU-hours."]}}